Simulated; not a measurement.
{"material": "amorphous SiO₂/largely crystalline HfO₂ with an oxide layer of 75% Zr and 25% Na", "family": "dipole layers between amorphous silica and largely crystalline hafnia", "design": {"dopant": "Zr", "codopant": "Na", "share": 25}, "added_cations_1e14_per_cm2": {"Na": 1.81, "Zr": 5.44}, "method": "Learned potentials made this structure. NEP89 quenched the two films, and PET-MAD relaxed them, and then, with every mass set to 25 u, melted the middle of the stack at 5000 K, held it at 3200 K for 4.5 ps, cooled it to 1400 K in 9 ps and then to 100 K, and relaxed it. r²SCAN at 500 eV (PAW, Γ point, dipole correction) then relaxed it for up to 12 steps, towards 0.12 eV/Å. Atoms tagged 0 stayed where the potentials put them, and those tagged 2 moved as one body. The undoped stacks' and crystalline oxides' values were calculated beforehand in the DFT code, with the same PAW files. A threshold shift is the vacuum step of a blank, which is the same stack with a layer of HfO₂, less this stack's.", "check_against_measurements": "This method missed its check: for six elements, differences between mean shifts were 0.32 V off, where 0.25 was allowed and predicting no change gives 0.44. That supports a large change's direction, and not its size. The other quantities are unchecked. No measured shift was compared for Na. No measured shift was compared for Zr.", "limits": "There is no silicon channel, gate metal or fixed charge, and the layer was put at the interface by hand. The potentials have no explicit long-range electrostatics. PET-MAD's energies favour large dipoles more than r²SCAN's do, so it probably exaggerates differences between layers. The slab's free faces can set its gap. The melt's height is fixed by an assumed volume for each oxide, which the added thickness mostly repeats.", "note": "This is one small glass. Its step scatters from glass to glass by 0.6 to 1.2 V, depending on the layer, so only the mean of many is a prediction. A state's shares are as the DFT code divides it among the atoms, and another division would give other shares.", "zero_of_the_shifts": "The blank only adds HfO₂ to HfO₂, which should shift nothing, yet its vacuum step lies 0.26 ± 0.05 V from that of the stack with no layer, for an unknown cause. So the zero of these shifts is unsure by about that much, and those from the blank were mostly more negative than the measured ones.", "threshold_shift_of_all_cells_V": {"mean": -0.462, "standard_error": 0.076, "cells": 128, "mean_from_the_stack_with_no_layer": -0.198}, "r2SCAN": {"vacuum_step_hafnia_less_silica_eV": -1.733, "slab_gap_eV": 4.313, "highest_filled_state_shares": {"Si": 0.01, "O": 0.96, "Hf": 0.01, "Zr": 0.02, "Na": 0.0}, "lowest_empty_state_shares": {"Si": 0.0, "O": 0.4, "Hf": 0.59, "Zr": 0.01, "Na": 0.0}, "threshold_shift_V": -0.242, "largest_force_left_eV_per_angstrom": 0.076, "dopants": {"Na": {"effective_coordination_number": 5.22, "oxygen_bond_angstrom": 2.434, "share_of_its_oxygens_on_Si": 0.91, "share_of_its_oxygens_on_Hf": 0.27}, "Zr": {"effective_coordination_number": 5.26, "oxygen_bond_angstrom": 2.073, "share_of_its_oxygens_on_Si": 0.35, "share_of_its_oxygens_on_Hf": 0.58}}, "Si_O_Si_bridges": 43, "oxygens_on_one_Si": 11, "O_O_bonds": 0}, "structure_from_the_learned_potentials": {"cell_angstrom": [10.5, 10.5, 29.0], "elements": "Si Si O O O Si O Si Si O O Si O O Si O O O O O O Si O O Si Si Si Si O O O Si O O O O Si O Si O O O O O Si O O O Si O O Si O Si O O Si O O O Si O Si O O O O O Si O Si O O O O Hf O Hf O Hf O O Hf O Hf Hf O O Hf O O O Hf O Hf O Hf O O O Hf O Hf O Hf Hf O Hf O O O O O O O O O O O O Hf O O O O Hf Hf O O Hf O O O Hf Hf Hf O Hf O O Hf O O O Zr Zr O O Na Zr O O O O O O Na Zr O O Zr O O Zr O", "tags": "011011000100011110110110101111011001110111111100100100111010000011000100212111112222122221121212211111221112212111212121221212121222212221112211111111111111111111111", "positions_angstrom": [[5.265, 9.789, 6.368], [7.557, 5.744, 9.408], [1.45, 10.126, 15.088], [4.364, 3.748, 6.773], [8.668, 5.364, 10.478], [10.083, 7.038, 12.822], [2.082, 4.79, 7.423], [4.171, 7.804, 8.381], [0.012, 1.104, 7.095], [2.425, 2.185, 11.734], [4.382, 6.175, 8.1], [0.307, 8.926, 6.103], [2.952, 1.602, 7.578], [8.201, 1.949, 12.826], [8.196, 8.692, 11.284], [0.123, 6.29, 11.516], [4.774, 7.139, 12.394], [5.263, 8.869, 7.745], [9.711, 3.55, 11.536], [8.674, 10.178, 11.646], [6.665, 4.502, 8.893], [3.019, 0.7, 11.596], [1.822, 2.912, 9.27], [0.81, 10.486, 6.206], [8.56, 0.426, 13.066], [8.231, 9.89, 6.34], [0.977, 9.807, 13.579], [5.479, 7.62, 10.999], [1.641, 4.627, 10.987], [10.099, 0.272, 13.658], [0.596, 0.721, 8.593], [4.554, 7.523, 14.006], [7.669, 4.328, 13.269], [3.448, 6.298, 5.732], [4.139, 8.991, 5.442], [6.568, 8.8, 11.269], [2.677, 3.191, 14.496], [6.876, 3.111, 10.99], [2.056, 1.378, 8.911], [2.01, 10.234, 12.423], [9.039, 8.278, 9.966], [2.266, 7.232, 19.845], [6.401, 6.554, 10.242], [0.523, 9.614, 18.159], [10.325, 4.825, 10.63], [3.626, 1.865, 14.568], [1.498, 8.148, 5.312], [10.365, 4.466, 8.9], [8.145, 3.363, 12.011], [6.758, 9.815, 5.681], [2.825, 8.132, 7.523], [5.757, 3.488, 9.857], [8.307, 6.558, 8.192], [2.994, 7.885, 5.915], [4.24, 8.004, 9.992], [2.849, 0.447, 9.981], [2.866, 3.715, 11.511], [8.932, 0.849, 6.732], [0.589, 8.285, 13.185], [9.318, 9.075, 5.414], [3.603, 5.219, 6.993], [0.397, 2.699, 6.984], [4.455, 2.186, 7.379], [5.073, 0.924, 6.542], [4.329, 3.892, 10.679], [8.603, 7.701, 12.552], [5.297, 2.321, 8.778], [10.45, 8.149, 7.522], [1.056, 3.74, 8.093], [4.514, 0.613, 12.194], [9.045, 8.014, 8.351], [8.076, 9.159, 7.773], [2.168, 5.775, 23.628], [5.808, 9.92, 16.263], [9.164, 5.775, 23.625], [9.078, 8.797, 17.953], [6.291, 1.957, 15.04], [4.019, 6.107, 19.616], [1.125, 6.921, 17.591], [7.463, 0.927, 19.641], [9.157, 2.965, 23.684], [2.163, 0.524, 23.634], [0.415, 1.816, 23.262], [0.419, 0.563, 21.679], [9.036, 3.616, 18.241], [9.17, 9.654, 22.165], [9.169, 0.526, 23.636], [0.414, 3.289, 21.876], [3.916, 7.064, 23.26], [10.206, 6.092, 14.13], [3.886, 4.806, 18.043], [5.666, 8.214, 23.688], [7.487, 6.343, 19.577], [5.661, 0.524, 23.621], [4.261, 5.736, 16.131], [7.424, 0.557, 21.678], [2.167, 4.402, 22.157], [9.388, 7.223, 19.374], [7.362, 4.746, 18.43], [3.949, 2.257, 17.996], [5.622, 3.498, 18.31], [3.787, 9.908, 18.104], [9.161, 4.4, 22.159], [7.402, 5.811, 21.678], [0.55, 5.984, 19.496], [3.925, 0.832, 19.56], [0.414, 4.542, 17.94], [5.659, 4.404, 22.161], [2.168, 2.966, 23.685], [9.314, 4.718, 19.986], [2.166, 8.217, 23.686], [7.434, 10.134, 18.125], [2.116, 1.95, 19.735], [9.249, 1.991, 19.503], [7.42, 8.535, 21.876], [7.322, 2.269, 17.753], [5.661, 5.772, 23.639], [9.171, 9.973, 19.992], [3.904, 0.555, 21.673], [0.718, 1.897, 17.609], [5.667, 9.646, 22.157], [5.658, 2.965, 23.685], [4.084, 7.337, 17.631], [3.917, 8.531, 21.868], [4.435, 9.108, 14.092], [3.911, 1.815, 23.254], [2.222, 3.327, 18.246], [3.913, 3.279, 21.86], [5.468, 4.635, 20.043], [7.415, 7.064, 23.262], [0.419, 8.535, 21.866], [0.42, 5.812, 21.673], [7.408, 3.285, 21.866], [0.445, 0.676, 19.514], [0.419, 7.068, 23.256], [2.168, 9.652, 22.159], [3.92, 5.808, 21.676], [5.631, 8.872, 18.092], [5.717, 1.987, 19.77], [2.86, 4.205, 15.804], [7.412, 1.818, 23.256], [9.171, 8.214, 23.688], [2.153, 4.615, 19.935], [5.663, 6.842, 14.998], [7.443, 0.636, 16.204], [7.442, 3.634, 15.105], [7.284, 7.649, 17.985], [5.806, 4.37, 16.272], [2.32, 6.374, 12.458], [0.214, 1.184, 15.704], [3.249, 6.728, 14.599], [7.461, 10.301, 14.098], [1.155, 2.656, 14.708], [3.046, 4.109, 13.146], [8.887, 4.606, 16.33], [5.633, 7.265, 19.774], [7.614, 7.971, 14.796], [5.004, 0.512, 14.154], [5.646, 9.957, 19.933], [9.251, 10.239, 16.413], [2.247, 8.567, 18.329], [8.876, 2.144, 15.543], [2.169, 9.929, 20.039], [10.374, 5.982, 16.112], [9.32, 7.537, 16.367]]}, "structure_after_r2SCAN": {"cell_angstrom": [10.5, 10.5, 29.0], "elements": "Si Si O O O Si O Si Si O O Si O O Si O O O O O O Si O O Si Si Si Si O O O Si O O O O Si O Si O O O O O Si O O O Si O O Si O Si O O Si O O O Si O Si O O O O O Si O Si O O O O Hf O Hf O Hf O O Hf O Hf Hf O O Hf O O O Hf O Hf O Hf O O O Hf O Hf O Hf Hf O Hf O O O O O O O O O O O O Hf O O O O Hf Hf O O Hf O O O Hf Hf Hf O Hf O O Hf O O O Zr Zr O O Na Zr O O O O O O Na Zr O O Zr O O Zr O", "tags": "011011000100011110110110101111011001110111111100100100111010000011000100212111112222122221121212211111221112212111212121221212121222212221112211111111111111111111111", "positions_angstrom": [[5.265, 9.789, 6.368], [7.534, 5.744, 9.395], [1.566, 10.143, 14.815], [4.364, 3.748, 6.773], [8.5, 5.148, 10.541], [10.216, 7.19, 12.49], [2.082, 4.79, 7.423], [4.171, 7.804, 8.381], [0.012, 1.104, 7.095], [2.608, 2.297, 11.672], [4.382, 6.175, 8.1], [0.307, 8.926, 6.103], [2.952, 1.602, 7.578], [8.425, 2.32, 12.734], [8.248, 8.92, 11.186], [0.116, 6.412, 11.128], [4.863, 7.255, 12.289], [5.263, 8.869, 7.745], [9.987, 3.647, 11.464], [8.691, 10.456, 11.38], [6.665, 4.502, 8.893], [3.248, 0.829, 11.488], [1.795, 2.912, 9.282], [0.81, 10.486, 6.206], [8.745, 0.751, 12.791], [8.231, 9.89, 6.34], [1.122, 9.918, 13.285], [5.546, 7.748, 10.908], [1.84, 4.767, 10.903], [10.309, 0.462, 13.296], [0.596, 0.721, 8.593], [4.669, 7.74, 13.855], [7.814, 4.662, 12.977], [3.448, 6.298, 5.732], [4.139, 8.991, 5.442], [6.622, 8.936, 11.176], [2.893, 3.298, 14.335], [6.968, 3.055, 10.911], [2.056, 1.378, 8.911], [2.283, 10.322, 12.275], [9.08, 8.345, 9.931], [2.599, 7.498, 19.461], [6.432, 6.675, 10.134], [0.853, 9.883, 17.729], [10.63, 4.836, 10.556], [3.845, 1.988, 14.432], [1.498, 8.148, 5.312], [10.365, 4.466, 8.9], [8.309, 3.739, 11.675], [6.758, 9.815, 5.681], [2.825, 8.132, 7.523], [5.83, 3.456, 9.827], [8.307, 6.558, 8.192], [2.994, 7.885, 5.915], [4.24, 8.069, 9.973], [2.967, 0.51, 9.914], [3.051, 3.82, 11.447], [8.932, 0.849, 6.732], [0.747, 8.436, 12.742], [9.318, 9.075, 5.414], [3.603, 5.219, 6.993], [0.397, 2.699, 6.984], [4.455, 2.186, 7.379], [5.073, 0.924, 6.542], [4.454, 3.989, 10.606], [8.738, 7.915, 12.421], [5.297, 2.321, 8.778], [10.45, 8.149, 7.522], [1.056, 3.74, 8.093], [4.761, 0.795, 12.022], [9.045, 8.014, 8.351], [8.076, 9.159, 7.773], [2.537, 6.059, 23.216], [6.094, 10.106, 15.905], [9.533, 6.059, 23.213], [9.412, 8.978, 17.569], [6.535, 2.144, 14.812], [4.357, 6.386, 19.227], [1.452, 7.156, 17.225], [7.807, 1.167, 19.239], [9.526, 3.25, 23.272], [2.532, 0.809, 23.222], [0.784, 2.101, 22.85], [0.788, 0.847, 21.267], [9.407, 3.814, 17.821], [9.539, 9.938, 21.753], [9.538, 0.81, 23.224], [0.783, 3.574, 21.464], [4.285, 7.349, 22.849], [10.533, 6.216, 13.732], [4.259, 5.013, 17.722], [6.034, 8.499, 23.276], [7.803, 6.527, 19.159], [6.03, 0.809, 23.209], [4.554, 5.88, 15.849], [7.792, 0.842, 21.266], [2.536, 4.687, 21.745], [9.706, 7.44, 19.001], [7.739, 4.941, 17.993], [4.303, 2.486, 17.617], [5.992, 3.716, 17.943], [4.131, 10.129, 17.715], [9.53, 4.684, 21.747], [7.771, 6.095, 21.267], [0.889, 6.229, 19.096], [4.262, 1.079, 19.152], [0.754, 4.781, 17.536], [6.028, 4.689, 21.749], [2.537, 3.251, 23.273], [9.671, 4.945, 19.576], [2.535, 8.501, 23.275], [7.756, 10.309, 17.773], [2.466, 2.198, 19.339], [9.596, 2.224, 19.124], [7.789, 8.82, 21.464], [7.655, 2.452, 17.429], [6.03, 6.057, 23.227], [9.532, 10.215, 19.59], [4.273, 0.84, 21.261], [1.016, 2.134, 17.264], [6.036, 9.93, 21.746], [6.027, 3.249, 23.273], [4.404, 7.536, 17.311], [4.286, 8.816, 21.456], [4.51, 9.312, 13.903], [4.28, 2.1, 22.843], [2.572, 3.574, 17.844], [4.282, 3.563, 21.448], [5.905, 4.954, 19.634], [7.784, 7.348, 22.851], [0.788, 8.82, 21.454], [0.789, 6.096, 21.262], [7.777, 3.569, 21.454], [0.791, 0.929, 19.113], [0.788, 7.353, 22.845], [2.536, 9.937, 21.747], [4.289, 6.092, 21.265], [5.96, 9.072, 17.754], [6.057, 2.239, 19.415], [3.063, 4.306, 15.648], [7.78, 2.103, 22.845], [9.54, 8.499, 23.276], [2.506, 4.883, 19.529], [5.841, 7.106, 14.791], [7.735, 0.825, 15.894], [7.775, 3.76, 14.698], [7.613, 7.837, 17.562], [6.112, 4.553, 15.9], [2.483, 6.571, 12.312], [0.479, 1.287, 15.434], [3.395, 6.891, 14.451], [7.678, 10.549, 13.81], [1.371, 2.781, 14.43], [3.275, 4.267, 13.037], [9.243, 4.774, 15.9], [5.985, 7.54, 19.392], [7.821, 8.161, 14.611], [5.258, 0.668, 13.991], [5.988, 10.213, 19.547], [9.5, 10.343, 16.003], [2.57, 8.811, 17.926], [9.187, 2.286, 15.309], [2.513, 10.182, 19.628], [10.732, 6.152, 15.729], [9.668, 7.692, 15.993]]}, "run_times": ["melt and quench of 2 cells with the learned potential PET-MAD, 64 runs (165 atoms): 2,110 to 6,546 s each on 4 vCPUs (AMD EPYC, Intel Xeon).", "r²SCAN relaxation, 128 runs (165 atoms): 109 to 1,124 s each on 16 vCPUs (AMD EPYC, Intel Xeon).", "HSE06 single point, 4 runs (165 atoms): 453 to 757 s each on 16 vCPUs (AMD EPYC)."]}